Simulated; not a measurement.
{"formula": "BeGeAs2", "space_group": "I-42d", "property": "point defect", "of": {"defect": "Ge on Be's site"}, "method": {"name": "r²SCAN supercell at one k-point, searched from several starting structures in PBEsol, corrected for its size, and set against HSE06's band edges", "program": "VASP 6.6.1, with our DFT code for the band edges and the permittivity, and pydefect 0.10.1 for the correction", "known_error": "This sort of defect wasn't checked systematically, but donors' levels deeper than 0.1 eV were 0.4 eV from measured ones on average, and anion vacancies' 0.6 eV; formation energies were 0.5 eV off for Schottky and Frenkel pairs, nearly all in halides, and a like calculation of neutral oxygen vacancies was 0.8 eV off."}, "notes": ["Charges from +2 to 0 were calculated, in a supercell of 48 atoms whose images lie 10.1 Å apart. There, at one mean-value k-point, away from Γ, VASP relaxed seven defect structures with PBEsol, and then, with r²SCAN, the best at each charge that the defect held. A relaxation stops, often at its first step in the second functional, once it is predicted to gain under 4 meV more in the first or 8 meV in the second, and that gain is counted. One that runs out of steps may have up to 50 meV left. The size correction (after Kumagai and Oba) uses a static permittivity of 12.1 to 12.3 by axis.", "Only the nearest neighbours are listed, so longer bonds may be left out."], "caution": "Some of these results are doubtful; see the notes after them.", "structure": {"cell": {"a": 5.4, "c": 10.849}, "sites": [["Be", "4a", 0, 0, 0], ["Ge", "4b", 0, 0, 0.5], ["As", "8d", 0.2217, 0.25, 0.125]], "relaxed_in": "r²SCAN", "starting_structure": "a calculated one from the Materials Project"}, "values": {"host_band_gap_eV": 1.3, "stable_charges": [2, 1, 0], "further_charges_may_be_stable": true, "transition_levels": [{"charges": "+2/+1", "above_valence_band_eV": 1.17, "below_conduction_band_eV": 0.13, "kind": "shallow donor"}, {"charges": "+1/0", "above_valence_band_eV": 1.26, "below_conduction_band_eV": 0.03, "kind": "shallow donor"}], "formation_energy_with_fermi_level_at_valence_band_top_eV": {"+2": 0.03, "+1": 1.2, "0": 2.46}, "formation_energy_with_fermi_level_in_mid_gap_eV": 1.32, "growth_for_these_energies": {"favours_the_defect": "most", "chemical_potentials_from_elements_at_0_K_eV": {"Ge": 0.0, "Be": -0.73}, "in_equilibrium_with": ["solid GeAs from the Materials Project"]}, "opposite_growth": {"chemical_potentials_from_elements_at_0_K_eV": {"Ge": -0.26, "Be": -0.1}, "in_equilibrium_with": ["solid BeAs₂ (structure by analogy)", "solid Be₃As₂ from our own calculations"], "adds_to_formation_energy_eV": 0.9}}, "ground_state": {"method": "r²SCAN", "program": "our DFT code", "energy_above_hull_meV_per_atom": 0, "magnetic_order": "none"}, "notes_on_the_results": {"notes": ["Aligned by the mean electrostatic potential, HSE06's valence-band top lies 0.19 eV below r²SCAN's, and its conduction-band bottom 0.18 eV above r²SCAN's, whose gap is 0.92 eV with the supercell's settings. Unless it is said below, a deep level stays put while those edges move, so its depth changes by that edge's shift.", "The level (+2/+1) is shallow: no deeper state of its electron was found by a search that began in PBEsol, and a hydrogen-like model with a calculated band mass of 0.36 free-electron masses binds it by roughly 0.13 eV. The level (+1/0) is shallow: no deeper state of its electron was found by a search that began in PBEsol, and a hydrogen-like model with a calculated band mass of 0.36 free-electron masses binds it by roughly 0.033 eV.", "At a charge of +2, it has 4 As at 2.41 Å, where Be had 4 As at 2.26 Å.", "No run was made at a negative charge, since the search stops where PBEsol shows no level of the defect's own for more electrons, so such a state isn't ruled out.", "The remaining notes are on the crystal's structure and ground state.", "At its size, the gap in r²SCAN is typically 20 to 40% too narrow, by our tests, and can be under half the real one."]}, "run_times": {"this_property": ["Our DFT code, r²SCAN single point (8 atoms, 75 k-points): 8 s on 4 vCPUs (AMD EPYC).", "Our DFT code, HSE06 single point with band energies (8 atoms, 5×5×5 k-mesh, bands at 4 k-points): 63 s on 16 vCPUs (AMD EPYC).", "Our DFT code, r²SCAN single point with band energies (8 atoms, 147 k-points, bands at 4 k-points): 8 s on 4 vCPUs (AMD EPYC).", "Our DFT code, r²SCAN DFPT Γ-point phonons, permittivity and Born charges with their ground state (8 atoms, 147 k-points, 8×8×8 k-mesh for the density and further k-points of its own for the field's response): 3.5 min on 4 vCPUs (Intel Xeon 6975P-C).", "pydefect, finite-size charge corrections, 4 runs: 2 s each on 4 vCPUs (Intel Xeon), summing to 8 s.", "Its runs, timed or not, include those on the perfect crystal, and any on an element, but not those behind its hull of competing phases."]}}